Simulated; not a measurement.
{"formula": "NaBa2LaF8", "space_group": "I-4m2", "property": "Bader charges", "method": {"name": "r²SCAN, with Bader's analysis of the density", "program": "our DFT code", "known_error": "In our tests on over 100 crystals, our DFT code's and VASP's mean charges of an element differed by 0.01 e in the median, and by about 0.3 e at most, in perchlorates, where our DFT code's match a calculation with all the electrons."}, "notes": ["A Bader charge is not an oxidation state: in a salt it's usually smaller, and in an alloy it also counts how the atoms share the space.", "Our own script averages the atoms' charges, and gives any maximum of the density on a bond between two like atoms of a non-metal or metalloid to those atoms.", "The remaining notes are on the crystal's structure and ground state.", "The gap of a halide in r²SCAN is typically 25 to 35% too narrow, by our tests."], "values": {"mean_charges_e": {"Na": 0.93, "Ba": 1.71, "La": 2.36, "F": -0.84}, "mean_basin_volumes_Å3": {"Na": 9.7, "Ba": 23.7, "La": 18.2, "F": 16.4}}, "structure": {"cell": {"a": 5.976, "c": 11.861}, "sites": [["Na", "2a", 0, 0, 0], ["Ba", "2b", 0, 0, 0.5], ["Ba", "2c", 0, 0.5, 0.25], ["La", "2d", 0, 0.5, 0.75], ["F", "16j", 0.2315, 0.2609, 0.8698]], "relaxed_in": "r²SCAN", "starting_structure": "a calculated one from the Alexandria database"}, "ground_state": {"method": "r²SCAN", "program": "our DFT code", "energy_above_hull_meV_per_atom": 44, "magnetic_order": "none"}, "notes_on_the_results": {"notes": ["The basins leave out 2% of the cell, where the density is under 0.001 electrons per bohr³."]}, "run_times": {"this_property": ["Our DFT code, r²SCAN single point with Bader charges (12 atoms, 200 k-points): 14 s on 4 vCPUs (Intel Xeon)."]}}